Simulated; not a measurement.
{"formula": "Ba2ZnAs2", "space_group": "Ibam", "property": "band gap", "method": {"name": "HSE06, without phonons or spin–orbit coupling, but for the values that name the coupling", "program": "dft", "known_error": "In our tests on 150 semiconductors to which it gave 1 to 4 eV, HSE06 missed the measured gap by 0.3 eV on average, and was up to about 1 eV too narrow in ionic ones."}, "notes": ["HSE06's band edges were sought on its k-mesh, at points where the ground state's bands lie at or near their edges, and where its own levels pointed to a narrower gap. So a place that symmetry doesn't fix is usually taken from those bands, and is only rough.", "In our tests on 16 gaps under 4 eV, HSE06 with the coupling was 0.2 eV narrower than measured on average, and it can be 1 eV narrower in an ionic crystal.", "Coordinates of k are in the reciprocal axes of the conventional cell."], "caution": "The crystal's structure or ground state is in some doubt; see the notes after the results.", "values": {"band_gap_eV": 1.17, "gap_type": "indirect", "valence_top_at": "near k = (0.38, 0, 0)", "conduction_bottom_at": "zone-boundary point k = (0, 1, 0)", "least_direct_gap_eV": 1.33, "least_direct_gap_at": "zone-boundary point k = (0, 1, 0)", "band_gap_with_spin_orbit_eV": 1.11}, "structure": {"cell": {"a": 6.871, "b": 13.432, "c": 6.546}, "sites": [["Ba", "8j", 0.1961, 0.361, 0], ["Zn", "4a", 0, 0, 0.25], ["As", "8j", 0.2012, 0.1074, 0]], "relaxed_in": "r²SCAN+rVV10", "starting_structure": "a measured one from the Crystallography Open Database"}, "ground_state": {"method": "r²SCAN+rVV10", "program": "dft", "energy_above_hull_meV_per_atom": 0, "band_gap_eV": 0.88, "magnetic_order": "none"}, "notes_on_the_results": {"notes": ["The gap with spin–orbit coupling is HSE06's, less the 0.06 eV that the coupling takes from the gap in r²SCAN on this structure.", "The remaining notes are on the crystal's structure and ground state.", "Learned potentials relaxed some other structures of this formula and put them higher, and DFT didn't calculate them, so one may still be lower."]}, "run_times": {"this_property": ["HSE06 single point with band energies (10 atoms, 48 k-points, bands at 3 k-points): 1.8 min on 16 vCPUs (AMD EPYC).", "r²SCAN single point, 2 runs (10 atoms): 6 s (32 k-points) and 12 s (128 k-points) on 4 vCPUs (AMD EPYC).", "r²SCAN single point with band energies (10 atoms, 75 k-points, bands at 97 k-points): 9 s on 16 vCPUs (AMD EPYC).", "r²SCAN single point with band energies (10 atoms, 75 k-points, bands at 30 k-points): 15 s on 4 vCPUs (AMD EPYC).", "r²SCAN+SOC single point with band energies (10 atoms, 48 k-points, with a search for the band edges): 4.5 min on 16 vCPUs (Intel Xeon).", "Together these used 1.8 vCPU-hours.", "Of these, the runs added for a study of the band edges with spin–orbit coupling used 77 vCPU-minutes."]}}